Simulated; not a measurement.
{"formula": "HgTcBr4", "space_group": "P-1", "property": "relaxed structure and formation energy", "method": {"name": "r²SCAN+rVV10", "program": "dft", "known_error": "On layered crystals in our tests, it missed measured formation enthalpies by 0.08 eV per atom and volumes by 1.9% on average. Its competing phases and elements may have used any of our builds. Put on one zero, their energies agreed within 0.13 meV per atom in nine of ten, but about one magnetic run in fifty ended in another state."}, "notes": ["The values with spin–orbit coupling rest on a further run, with no atom moved. All the others leave it out.", "The hull is built from a list of measured and predicted phases of these elements, in the same method. Most of those were relaxed by a learned potential and then loosely by DFT, which in a few left the potential's cell as it was.", "In our tests the cohesive energies of 22 transition metals missed by 0.4 eV per atom on average, and a compound carries its elements' errors in proportion.", "The density takes Tc's mass number as 98.", "A label such as Br1 counts that element's sites, in the structure's order.", "The formation energy is relative to solid Hg, hcp Tc and solid Br₂.", "Our list of phases has no other structure of this formula, so none was compared.", "Technetium has no stable isotope, so this crystal is radioactive."], "caution": "Some of these results are doubtful; see the notes after them.", "values": {"formation_energy_eV_per_atom": -0.493, "energy_above_hull_meV_per_atom": 25, "cohesive_energy_eV_per_atom": 2.71, "band_gap_eV": 0.76, "gap_is_direct": false, "least_direct_gap_eV": 1.28, "density_g_per_cm3": 5.72, "volume_Å3_per_atom": 29.92, "magnetic_order": "none", "formation_energy_with_spin_orbit_eV_per_atom": -0.486, "band_gap_with_spin_orbit_eV": 0.77, "least_direct_gap_with_spin_orbit_eV": 1.28, "dimensions_of_bonding": 2, "is_polar": false, "nearest_neighbours_Å": {"Tc–Tc": 2.13, "Tc–Br": 2.49, "Hg–Br": 2.68}, "neighbours": {"Hg": "5 Br at 2.68 to 2.98 Å [distorted HgBr₅ square pyramid]", "Tc": "1 Tc at 2.13 Å and 4 Br at 2.49 to 2.53 Å [TcBr₄, all to one side, with angles of 86, 87, 149 and 150°]", "Br1": "1 Tc at 2.49 Å and 1 Hg at 2.68 Å (Tc–Br–Hg 102°)", "Br2": "1 Tc at 2.50 Å and 1 Hg at 2.77 Å (Tc–Br–Hg 96°)", "Br3": "1 Tc at 2.53 Å and 2 Hg at 2.91 and 2.98 Å", "Br4": "1 Tc at 2.51 Å and 1 Hg at 2.70 Å (Tc–Br–Hg 98°)"}, "shortest_distances_of_other_pairs_Å": {"Hg–Hg": 3.81, "Hg–Tc": 3.94}, "lowest_mixture_of_other_formulas": [{"formula": "TcBr4", "space_group": "Pbca", "share_of_atoms": 0.625, "formation_energy_eV_per_atom": -0.566, "structure_is_from": "the Materials Project"}, {"formula": "HgBr", "space_group": "I4/mmm", "share_of_atoms": 0.333, "formation_energy_eV_per_atom": -0.492, "structure_is_from": "the Materials Project"}, {"formula": "Tc", "share_of_atoms": 0.042}], "energy_above_that_mixture_meV_per_atom": 25}, "structure": {"cell": {"a": 7.233, "b": 7.708, "c": 8.069, "alpha": 116.97, "beta": 99.37, "gamma": 107.17}, "sites": [["Hg", "2i", 0.1862, 0.3741, 0.4239], ["Tc", "2i", 0.337, 0.9416, 0.4663], ["Br", "2i", 0.1969, 0.5534, 0.2065], ["Br", "2i", 0.205, -0.0118, 0.1897], ["Br", "2i", 0.273, 0.8187, 0.702], ["Br", "2i", 0.2738, 0.2578, 0.6862]], "relaxed_in": "r²SCAN+rVV10", "before_relaxation": {"source": "a calculated one from the Alexandria database", "space_group": "P-1", "cell": {"a": 7.713, "b": 7.853, "c": 8.301, "alpha": 113.78, "beta": 97.68, "gamma": 108.74}, "sites": [["Hg", "2i", 0.1895, 0.369, 0.4157], ["Tc", "2i", 0.3427, 0.9408, 0.4623], ["Br", "2i", 0.2213, 0.5783, 0.2139], ["Br", "2i", 0.2441, 0.0143, 0.2065], ["Br", "2i", 0.2541, 0.7901, 0.6735], ["Br", "2i", 0.2744, 0.2319, 0.6656]]}}, "notes_on_the_results": {"notes": ["DFT reaches this structure both by itself and after a learned potential has taken the relaxation's first steps. No distortion of lower symmetry was looked for, except any that an order of spins or orbitals brings, so the crystal may be unstable against one.", "Through its 5 Br, Hg shares edges with 1 Hg and 2 Tc, and a corner with 1 Tc. Through its 4 Br, Tc shares edges with 2 Hg, and a corner with 1 Hg.", "The strongest bonds, judged by their lengths, form layers, and the shortest contact between those is Br–Br at 3.60 Å.", "No lower state came from starting with parallel or opposed spins.", "The band gap is indirect, from the zone-boundary point k = (0.5, −0.5, 0) to Γ. The least direct gap lies at a point near k = (−0.22, 0.42, 0.08). Here k is in the reciprocal axes of the conventional cell.", "At its size, the gap in r²SCAN+rVV10 is typically 20 to 40% too narrow, by our tests, and can be under half the real one."]}, "run_times": {"relaxation_and_ground_state": ["The learned potential PET-MAD, first guess at the structure, which DFT may not use (12 atoms): 12 s on 4 vCPUs (AMD EPYC).", "r²SCAN+rVV10 single point, 5 runs (12 atoms): from 6 s (36 k-points, spin-polarised, light settings) to 10 s (192 k-points) on 16 vCPUs, summing to 44 s.", "r²SCAN+rVV10 single point, 2 runs (12 atoms, 36 k-points): 12 s (light settings) and 15 s on 4 vCPUs (Intel Xeon).", "r²SCAN+rVV10 relaxation, 5 runs (12 atoms): from 6 s (36 k-points, 6 steps) to 18 s (5×5×5 k-mesh, 2 steps) on 16 vCPUs, summing to 58 s.", "r²SCAN+rVV10 single point with band energies, 3 runs (12 atoms, 64 k-points): from 11 s (bands at 15 k-points) to 18 s (bands at 203 k-points) on 16 vCPUs (Intel Xeon), summing to 43 s.", "r²SCAN+rVV10+SOC single point with band energies (12 atoms, 36 k-points, bands at 16 k-points): 21 s on 16 vCPUs (Intel Xeon).", "Together these used 47 vCPU-minutes."]}}